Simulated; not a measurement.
{"material": "amorphous Si₄₅Al₄₂Hf₁₃ oxide", "nominal_atomic_percent": {"Al": 15.05, "Hf": 4.66, "O": 64.16, "Si": 16.13}, "how_its_cells_were_made": "The learned potential PET-MAD-S 1.6 cooled 6 melts of about 100 atoms (starting temperature 3500 to 4200 K) at 77 to 93 K/ps, with its pressure corrected to DFT's, to 45% of their starting temperature, and then to 300 K in a few ps. VASP, in r²SCAN+rVV10 without spin, then relaxed each glass's atoms and volume at 0 K. Springs kept the hot anions from pairing. So fast a quench leaves more disorder than a real glass has, and the composition may really crystallise or unmix.", "cell": "Number 3 of 6. One cell's values scatter about the glass's.", "atoms_in_the_cell": {"Al": 14, "Hf": 5, "O": 63, "Si": 16}, "structure": {"method": "A learned potential's quench, last relaxed in r²SCAN+rVV10 by our DFT code.", "cubic_cell_side_angstrom": 10.752, "positions_angstrom": {"Al": [[0.02, 9.36, 9.0], [1.73, 6.93, 9.77], [1.36, 0.63, 7.51], [3.91, 5.97, 0.48], [4.29, 0.55, 0.92], [3.7, 4.72, 3.94], [4.45, 6.61, 6.37], [7.21, 1.64, 0.07], [5.29, 3.06, 1.46], [3.16, 8.92, 1.13], [1.96, 1.01, 10.48], [10.01, 0.02, 0.94], [1.11, 5.87, 1.82], [2.78, 3.64, 1.36]], "Hf": [[8.23, 5.21, 6.33], [0.81, 10.14, 4.58], [6.76, 8.36, 4.91], [9.16, 7.42, 0.14], [4.52, 1.19, 8.21]], "O": [[5.26, 7.96, 9.47], [7.88, 8.93, 3.39], [0.43, 1.44, 0.8], [0.67, 7.02, 6.16], [7.21, 9.09, 8.41], [9.3, 3.36, 1.14], [4.88, 9.46, 0.87], [2.55, 10.55, 0.99], [0.5, 6.56, 0.25], [2.76, 5.45, 9.7], [5.59, 7.91, 6.71], [3.77, 6.47, 4.61], [7.31, 4.04, 4.99], [9.48, 7.77, 8.87], [9.63, 7.52, 2.05], [9.47, 9.83, 7.6], [5.32, 6.84, 1.02], [2.95, 7.59, 0.06], [10.26, 10.1, 2.62], [1.23, 8.1, 8.51], [9.37, 5.9, 4.81], [7.4, 8.36, 0.34], [5.73, 2.5, 6.89], [3.09, 7.28, 7.19], [2.78, 8.32, 2.69], [2.17, 2.85, 10.18], [3.97, 3.5, 8.28], [7.74, 5.0, 2.5], [2.92, 1.25, 7.21], [3.88, 3.97, 5.54], [1.45, 4.15, 7.93], [6.64, 1.71, 9.11], [3.79, 0.92, 9.98], [8.57, 0.75, 0.44], [8.42, 5.59, 0.02], [8.22, 1.48, 6.99], [0.07, 2.53, 3.16], [10.33, 8.35, 4.37], [2.51, 3.53, 3.34], [1.07, 3.41, 5.44], [2.36, 8.65, 5.11], [1.11, 0.08, 9.18], [5.44, 5.32, 7.01], [5.87, 1.31, 1.14], [5.32, 4.24, 3.12], [1.17, 9.77, 6.69], [8.15, 7.37, 6.6], [0.99, 4.07, 1.31], [10.29, 9.35, 10.69], [9.97, 0.26, 5.31], [1.8, 1.04, 4.33], [6.53, 6.38, 4.45], [7.57, 9.95, 5.89], [4.88, 10.09, 7.86], [0.88, 6.19, 3.51], [0.19, 1.88, 7.36], [2.87, 5.53, 1.9], [3.68, 2.11, 1.67], [4.33, 4.2, 0.51], [4.93, 8.78, 4.23], [9.88, 4.35, 6.9], [6.9, 3.4, 0.61], [7.6, 3.98, 7.91]], "Si": [[10.72, 6.72, 4.72], [8.79, 0.1, 6.38], [3.5, 8.05, 4.08], [8.51, 8.43, 7.77], [1.75, 8.1, 6.8], [5.67, 8.74, 8.12], [4.76, 3.87, 6.85], [1.4, 2.61, 4.11], [6.74, 4.92, 3.76], [2.57, 3.95, 9.05], [9.41, 8.74, 3.04], [8.09, 4.43, 1.04], [10.72, 2.84, 1.58], [7.2, 2.47, 7.75], [5.81, 8.17, 0.27], [0.4, 3.41, 6.92]]}}, "density": {"method": "The volume that VASP's r²SCAN+rVV10 gave after the learned potential's quench.", "known_error": "It was 4% from the measured density (root mean square) in 45 oxide glasses and dense films.", "g_per_cm3": 3.64}, "thermal_conductivity": {"method": "Calculated by the harmonic theory of Allen and Feldman, in r²SCAN+rVV10 without spin, by our plane-wave PAW DFT code. That relaxed the cell's atoms again at its volume, to 0.003 eV/Å, and found its force constants by perturbation theory, at 500 eV and Γ. They were interpolated to 4×4×4 wavevectors, with the long-ranged forces of the Born charges. A mode's diffusivity sums its couplings to the others by the heat flux, and we gave that sum's delta function a Gaussian's standard deviation of 1.5 meV, which is four spacings of the lower half of the modes. The modes have Bose–Einstein statistics, and the structure is frozen at every temperature. Anharmonicity, the long free paths of sound waves, any electrons' heat and a film's interfaces are left out.", "known_error": "It usually reads low, and it failed its check on films. For about 55 bulk oxide glasses at room temperature, it gave a median 0.8 of the measured value, and 0.65 to 1.1 for eight in ten. About a quarter of those were measured as diffusivities, which we multiplied by our own heat capacities. For 19 oxide and nitride films the median was 0.8 too, but that range was 0.5 to 1.6, and it predicted the changes between one laboratory's films no better than assuming none. In–Zn and In–Ga–Zn oxides read 0.45 to 0.75, and no oxide of Hf or Zr could be checked. Other temperatures are nearly unchecked, and the cold values can be much lower still, as Si₃N₄'s was at 100 K.", "at_300_k_w_per_m_k": 0.868, "along_x_y_and_z_at_300_k_w_per_m_k": [0.89, 0.856, 0.857], "by_temperature_w_per_m_k": {"100 K": 0.379, "150 K": 0.558, "200 K": 0.692, "250 K": 0.792, "300 K": 0.868, "400 K": 0.969, "500 K": 1.03, "600 K": 1.07}}, "dielectric_response": {"method": "Perturbation theory in r²SCAN+rVV10 by our DFT code, on a shifted 2×2×2 mesh, with the ions' part from the harmonic modes at Γ. One soft mode can dominate that part in a cell.", "known_error": "These weren't themselves checked against measurements. In 356 oxide cells both constants were a median 2% above those of a method in VASP, whose static constant erred by about 25% against measured oxides. That one was 1.6 to 1.8 times too high for five of nine films with much La or Zr, and only 0.4 to 0.6 of the four highest measured constants, those of Nb₂O₅, SrTa₂O₆, LaLuO₃ and a bismuth borate.", "electronic_dielectric_constant": 2.69, "static_dielectric_constant": 7.41, "mean_born_charges_e": {"Al": 2.81, "Hf": 4.46, "O": -1.83, "Si": 3.35}}, "run_times": ["r²SCAN+rVV10 relaxation, perturbation theory with a field and Allen–Feldman sums in our DFT code (98 atoms): 404 s on 16 vCPUs (AMD EPYC)."]}